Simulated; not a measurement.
{"formula": "BeSb2", "space_group": "C2/c", "property": "band gap under pressure", "method": {"name": "r²SCAN+rVV10, from cells of slightly less and more volume with the shape and atoms relaxed, at 0 K", "program": "dft", "known_error": "In our tests of r²SCAN on nine mostly stiff crystals without moments, the gap's dE/d ln V was on average 1.0 eV from the measured one and its dE/dP 7 meV per GPa, though a soft crystal's error per GPa can be many times that."}, "notes": ["The remaining notes are on the crystal's structure and ground state.", "The ground state's two gaps alone don't show whether spin–orbit coupling has inverted the bands.", "With spin–orbit coupling a gap in r²SCAN+rVV10 is usually too narrow, unless the bands are inverted, so it needn't be nearer the real one than the gap without."], "caution": "Some of these results are doubtful; see the notes after them.", "structure": {"cell": {"a": 11.875, "b": 11.871, "c": 9.287, "beta": 108.6}, "sites": [["Be", "8f", 0.082, 0.1866, 0.0787], ["Be", "8f", 0.1683, 0.4377, 0.4183], ["Sb", "4e", 0, 0.0816, 0.25], ["Sb", "4e", 0, 0.5428, 0.25], ["Sb", "8f", 0.0786, 0.3123, 0.5604], ["Sb", "8f", 0.1726, 0.0617, 0.9423], ["Sb", "8f", 0.2299, 0.3127, 0.2469]], "relaxed_in": "r²SCAN+rVV10", "starting_structure": "a guess, made by putting other elements into another crystal's structure, and relaxing or resizing it with learned potentials"}, "values": {"gap_slope_with_pressure_meV_per_GPa": -21.4, "gap_slope_with_log_volume_eV": 1.23, "least_direct_gap_slope_with_log_volume_eV": 0.53, "hydrostatic_bulk_modulus_GPa": 57.3}, "ground_state": {"method": "r²SCAN+rVV10", "program": "dft", "energy_above_hull_meV_per_atom": 7, "band_gap_eV": 0.29, "band_gap_with_spin_orbit_eV": 0.11, "magnetic_order": "none"}, "notes_on_the_results": {"notes": ["With 1% less and more volume (steps of 0.01 in ln V), and the shape and atoms relaxed, the pressure changes by +0.59 and −0.56 GPa, which is a bulk modulus of 57.3 GPa. Each 1% of volume changes a by 0.33%, b by 0.33% and c by 0.34%, and the angles too.", "The r²SCAN+rVV10 gap changes by −12 meV when squeezed and by +12 meV when stretched, so dE/d ln V is 1.23 eV and dE/dP is −21.4 meV per GPa.", "The least direct gap changes by −6 meV when squeezed and by +5 meV when stretched, so its dE/d ln V is 0.53 eV and its dE/dP is −9.2 meV per GPa.", "A slope of under 1 eV in the volume is within the method's error, so even its sign is unsure.", "Spin–orbit coupling more than halves the gap in r²SCAN+rVV10, so these values, which leave it out, may be far off.", "The remaining notes are on the crystal's structure and ground state.", "In r²SCAN+rVV10, a gap as narrow as this crystal's is often half the real one, or less."]}, "run_times": {"this_property": ["r²SCAN+rVV10 relaxation in a fixed cell, 7 runs (24 atoms, 75 k-points): from 16 s (1 step) to 66 s (5 steps) on 16 vCPUs (AMD EPYC), summing to 4.0 min.", "r²SCAN+rVV10 single point with band energies, 3 runs (24 atoms, 45 k-points, bands at 109 k-points): 35 to 48 s each on 16 vCPUs (AMD EPYC), summing to 2.1 min.", "Together these used 99 vCPU-minutes."]}}